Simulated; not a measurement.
{"property": "migration barrier of a dopant or an impurity", "host": "La2O3", "host_structure": "hexagonal", "guest": "W", "defect": "interstitial W", "charge": 6, "unpaired_electrons": 0, "choice_of_charge": "A rough first look in r²SCAN tried the charges +6, +5, +4, +3 and +2. This one was taken as the lowest of those over part of the gap. It needn't be the stable one at a given Fermi level.", "definition": "The highest point of the lowest path that was found on which the guest can travel without end in at least one direction, counted from the defect's lowest form (a form is a relaxed local minimum), at a fixed charge and spin. As for diffusion in equilibrium, the path needn't pass through that form, though a guest that starts there has to get out of it first. The guest may take a host atom's site while that atom stays beside it (within 3.3 Å for the lowest form, unless the path has a lower one, and about 4.7 Å on the way, or 0.3 Å more in the larger cell). It leaves out the energy to form the defect, and any trapping at others.", "method": "Plane-wave PAW DFT in our DFT code, on the host's r²SCAN lattice, with the supercell fixed and all atoms free. Forms were relaxed from many starts and joined by climbing-image elastic bands, in r²SCAN at 420 eV, in 90 sites with one mean-value k-point. The search then went on from its low forms and hops in 240 sites with the Γ point. In all it took 280 relaxations and 246 bands in r²SCAN. r²SCAN's barrier is from single points on the deciding structures, at 520 eV with one mean-value k-point. HSE06's adds to each of those the change from r²SCAN to HSE06 in the 90-site cell, where both relaxed the forms and the bands. HSE06 had no search of its own. The barrier has no spin polarisation. Single points at 420 eV, with the searches' k-points, then tested the lowest form and the highest saddle against r²SCAN's triplet and, if that lay under 2.5 eV above, against a start with opposite spins. Warnings about magnetism can come from those. A charged cell has a uniform background, and no correction, which would nearly cancel in a barrier. There is no zero-point, thermal, spin–orbit or added dispersion term.", "known_errors": "Against measured barriers of interstitials, r²SCAN missed 13 in covalent semiconductors, mostly silicon, by 0.11 eV on average (at worst 0.75 too low); 5 of H, Li and He in TiO₂, SnO₂ and In₂O₃ by 0.42 eV on average (at worst 1.15 too low); and 10 loosely measured ones, most in nitrides, by 0.43 eV on average (at worst 1.15 too low). HSE06 did about as well. None was of a halogen or in HfO₂, ZrO₂ or Al₂O₃, and a measured barrier can include trapping or be along a harder direction. The search can miss a lower form or path. A second one, with other random starts and twice the effort, moved 3 of 97 barriers by over 0.1 eV. VASP, on the same structures, came within 0.02 eV of 18 r²SCAN barriers of closed-shell defects in hosts with a gap, on average, and 0.11 at worst.", "migration_barrier_eV": {"r2SCAN": 1.96, "HSE06": 1.75}, "r2SCAN_barrier_is_for_travel": "within the (0 0 1) plane", "directions": {"about": "These are r²SCAN's as relaxed, and those by extent count from form A. Directions and planes are in the conventional cell, and stand for their equivalents, which together may span more dimensions than one path does. All but the lowest had a lighter search, and so are upper bounds.", "r2SCAN_barriers_by_extent_of_travel_eV": {"within the (0 0 1) plane": 1.96, "in all three dimensions": 2.83}}, "path": {"about": "Structures and energies here are r²SCAN's as relaxed, before the final single points, and energies count from form A. A letter stands for all of a form's copies by symmetry, and a hop may be taken either way. Up to five of the lowest forms are listed, with those on the path. Other atoms than those named may lie well off their sites.", "forms": {"A": {"r2SCAN_energy_eV": 0.0, "is": "W between the sites. Nearest to the guest are 6 O at 1.93 Å."}, "B": {"r2SCAN_energy_eV": 0.19, "is": "W between the sites, with a displaced La atom 3.3 Å from it. Nearest to the guest are 6 O at 1.86 to 1.99 Å."}, "C": {"r2SCAN_energy_eV": 0.58, "is": "W between the sites. Nearest to the guest are 6 O at 1.90 to 1.97 Å."}, "D": {"r2SCAN_energy_eV": 0.6, "is": "W 0.5 Å from a site of La, with a displaced La atom 3.3 Å from it. Nearest to the guest are 6 O at 1.91 to 1.97 Å."}, "E": {"r2SCAN_energy_eV": 0.69, "is": "W between the sites. Nearest to the guest are 6 O at 1.91 to 1.93 Å."}, "F": {"r2SCAN_energy_eV": 1.68, "is": "W between the sites. Nearest to the guest are 6 O at 1.89 to 1.99 Å."}}, "hops": [{"hop": 1, "between": ["A", "F"], "largest_moves": "O by 1.4 Å, O by 1.4 Å and W by 1.2 Å", "r2SCAN_energies_along_it_eV": [0.0, 0.03, 0.26, 0.43, 0.58, 1.3, 1.84, 1.73, 1.75, 1.72, 1.68]}, {"hop": 2, "between": ["E", "F"], "largest_moves": "W by 1.2 Å, O by 1.1 Å, O by 1.1 Å, O by 1.1 Å, O by 1.0 Å and O by 1.0 Å", "r2SCAN_energies_along_it_eV": [0.69, 1.08, 1.16, 1.28, 1.37, 1.37, 1.52, 1.96, 1.71, 1.68, 1.68], "is_the_highest": true}], "a_sequence_of_hops_that_repeats": [1, 2, 2, 1], "at_the_highest_saddle": "Nearest to the guest are 5 O at 1.83 to 1.91 Å.", "in_HSE06": "Its value is from another path than this one, which comes close in r²SCAN."}, "r2SCAN_as_relaxed_by_sites_in_the_supercell_eV": {"90": 1.79, "240": 1.96}, "structures": {"about": "The cells are the host's r²SCAN ones. The atoms are those within 4.5 Å of the guest, in Å from it, as r²SCAN relaxed them. The saddle needn't lie beside the lowest form.", "space_group": "P-3m1 (164)", "conventional_cell_ang": [[3.936, 0.0, 0.0], [-1.968, 3.408, 0.0], [0.0, 0.0, 6.124]], "supercell_ang": [[15.743, 0.0, 0.0], [-7.872, 13.634, 0.0], [0.0, 0.0, 18.372]], "lowest_form": ["W 0.00 0.00 0.00", "O 0.00 1.62 1.04", "O -1.40 -0.81 1.04", "O 0.00 -1.62 -1.05", "O -1.40 0.81 -1.04", "O 1.40 -0.81 1.05", "O 1.40 0.81 -1.04", "La -2.16 -1.24 -2.13", "La 0.00 -2.49 2.13", "La -2.16 1.25 2.13", "La 2.16 -1.24 -2.13", "La 0.00 2.50 -2.12", "La 2.16 1.25 2.12", "O 0.00 0.00 -3.53", "O -0.01 0.00 3.53", "O 0.00 -4.39 0.86", "O -3.81 -2.19 -0.87", "O -3.81 2.20 0.87", "O 3.81 -2.20 -0.87", "O 0.00 4.40 -0.86", "O 3.81 2.20 0.87"], "highest_saddle": ["W 0.00 0.00 0.00", "O 0.87 1.27 -0.98", "O 0.67 -0.09 1.74", "O -0.69 -0.96 -1.48", "O -1.77 -0.22 0.63", "O 1.39 -1.28 -0.25", "O -0.65 2.40 0.73", "La 1.52 -0.58 -2.55", "La -1.11 -1.75 2.39", "La 1.15 2.27 2.14", "La -3.02 -0.23 -1.78", "La -1.02 3.05 -1.65", "O -2.98 1.92 -0.87", "O -1.06 1.12 -3.33", "La 2.91 -1.44 1.74", "O -1.32 0.96 3.41", "O -1.03 -3.51 0.94", "La -2.87 1.95 1.60", "La -0.97 -3.63 -1.53", "O 1.00 -2.72 3.11", "O 0.89 -2.81 -3.13", "O 2.85 3.11 0.88", "O 3.09 0.88 3.08", "O 3.09 1.11 -3.05"]}, "warnings_in_any_run_including_those_set_aside": {"cutoff_below_recommended": "The cutoff of 420 eV is below the recommended 500 eV.", "changed_orbitals": "An atom's p, d or f electrons moved to other orbitals or atoms between two SCF runs.", "changed_spin": "The magnetic moment of an atom or the cell changed by 0.1 Bohr magnetons between two SCF runs.", "barrier_in_doubt": "The path is highest at an end point, so it has no barrier, to the accuracy of force_tolerance.", "neb_end_point": "The first end point has a residual force of 0.79 eV/Å, so the barrier from this end point is underestimated."}, "run_times": ["a first look at one charge, with several r²SCAN relaxations side by side, in our DFT code (91 atoms): 596 s on 16 vCPUs (AMD EPYC).", "a stretch of the search, which is many r²SCAN relaxations and elastic bands, in our DFT code, 9 runs (91 to 241 atoms): 3,712 to 6,755 s each on 16 vCPUs (AMD EPYC).", "r²SCAN single point, in our DFT code, 2 runs (91 atoms): 58 to 93 s each on 16 vCPUs (AMD EPYC).", "r²SCAN single point, at the higher cutoff and on the finer mesh, in our DFT code, 6 runs (241 atoms): 114 to 148 s each on 16 vCPUs (AMD EPYC).", "relaxations in r²SCAN and then in HSE06, in our DFT code, 2 runs (91 atoms): 126 to 137 s each on 16 vCPUs (AMD EPYC).", "elastic bands in r²SCAN and then in HSE06, with their ends' relaxations, in our DFT code, 4 runs (91 atoms): 581 to 906 s each on 16 vCPUs (AMD EPYC).", "HSE06 single point, in our DFT code (91 atoms): 80 s on 16 vCPUs (AMD EPYC).", "r²SCAN single points that test a closed shell against spin-polarised states, in our DFT code, 3 runs (91 to 241 atoms): 80 to 560 s each on 16 vCPUs (AMD EPYC)."]}